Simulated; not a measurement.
{"formula": "Y2NiGaGe5", "space_group": "Amm2", "property": "relaxed structure and formation energy", "method": {"name": "r²SCAN", "program": "dft", "known_error": "On alloys and other crystals with few anions or none in our tests, it missed measured formation enthalpies by 0.05 eV per atom and volumes by 1.5% on average. Its competing phases and elements may have used any of our builds. Put on one zero, their energies agreed within 0.13 meV per atom in nine of ten, but about one magnetic run in fifty ended in another state."}, "notes": ["A learned potential took the relaxation's first steps, and DFT finished it. No distortion of lower symmetry was looked for, except any that an order of spins or orbitals brings, so the crystal may be unstable against one.", "The hull is built from a list of measured and predicted phases of these elements, in the same method. Most of those were relaxed by a learned potential and then loosely by DFT, which in a few left the potential's cell as it was.", "In our tests the cohesive energies of 22 transition metals missed by 0.4 eV per atom on average, and a compound carries its elements' errors in proportion.", "The states at the Fermi level are averaged over about 0.1 eV.", "A label such as Y1 counts that element's sites, in the structure's order.", "Our list of phases has no other structure of this formula, so none was compared."], "values": {"formation_energy_eV_per_atom": -0.548, "energy_above_hull_meV_per_atom": 35, "cohesive_energy_eV_per_atom": 4.45, "band_gap_eV": 0.0, "states_at_fermi_level_per_eV_per_atom": 0.36, "unenhanced_sommerfeld_coefficient_mJ_per_K2_per_mol_of_atoms": 0.86, "density_g_per_cm3": 6.43, "volume_Å3_per_atom": 19.2, "magnetic_order": "none", "dimensions_of_bonding": 3, "is_polar": true, "nearest_neighbours_Å": {"Ni–Ge": 2.28, "Ni–Ga": 2.4, "Ga–Ge": 2.46, "Ge–Ge": 2.51, "Y–Ge": 2.99}, "neighbours": {"Y1": "8 Ge (4 at 3.02, 2 at 3.17 and 2 at 3.31 Å), 4 Ni at 3.08 Å and 2 Ga at 3.19 Å", "Y2": "10 Ge at 2.99 to 3.23 Å", "Ni": "3 Ge (1 at 2.28 and 2 at 2.31 Å), 2 Ga at 2.40 Å and 4 Y at 3.08 Å", "Ga": "2 Ni at 2.40 Å, 5 Ge (1 at 2.46 and 4 at 2.83 Å) and 2 Y at 3.19 Å", "Ge1": "1 Ga at 2.46 Å, 4 Ge at 2.83 Å and 2 Y at 3.01 Å", "Ge2": "2 Ni at 2.31 Å, 1 Ge at 2.51 Å, 4 Ga at 2.83 Å and 2 Y at 3.17 Å", "Ge3": "5 Ge (1 at 2.51 and 4 at 2.83 Å) and 2 Y at 3.06 Å", "Ge4": "1 Ni at 2.28 Å, 2 Ge at 2.51 Å and 6 Y (4 at 3.02 and 2 at 3.23 Å)", "Ge5": "2 Ge at 2.51 Å (103° apart) and 6 Y (4 at 2.99 and 2 at 3.31 Å)"}, "shortest_distances_of_other_pairs_Å": {"Y–Y": 3.95, "Ni–Ni": 3.95, "Ga–Ga": 3.95}, "lowest_mixture_of_other_formulas": [{"formula": "YNiGe3", "space_group": "Cmmm", "share_of_atoms": 0.556, "formation_energy_eV_per_atom": -0.607, "structure_is_from": "the Materials Project"}, {"formula": "Y2Ga3Ge", "space_group": "Pmm2", "share_of_atoms": 0.167, "formation_energy_eV_per_atom": -0.758, "structure_is_from": "Alexandria"}, {"formula": "Y4Ga2Ge5", "space_group": "P2/m", "share_of_atoms": 0.153, "formation_energy_eV_per_atom": -0.778, "structure_is_from": "Alexandria"}, {"formula": "Ge", "share_of_atoms": 0.125}], "energy_above_that_mixture_meV_per_atom": 35}, "structure": {"cell": {"a": 4.051, "b": 3.946, "c": 21.627}, "sites": [["Y", "2a", 0, 0, 0], ["Y", "2a", 0, 0, 0.3349], ["Ni", "2b", 0.5, 0, 0.5566], ["Ga", "2a", 0, 0, 0.616], ["Ge", "2a", 0, 0, 0.7297], ["Ge", "2b", 0.5, 0, 0.1125], ["Ge", "2b", 0.5, 0, 0.2287], ["Ge", "2b", 0.5, 0, 0.4511], ["Ge", "2b", 0.5, 0, 0.8792]], "relaxed_in": "r²SCAN", "before_relaxation": {"source": "a calculated one, made by putting other elements into a structure from the Materials Project or the Crystallography Open Database and relaxing it with the learned potential PET-OMat", "space_group": "Amm2", "cell": {"a": 4.065, "b": 4.015, "c": 21.548}, "sites": [["Y", "2a", 0, 0, 0], ["Y", "2a", 0, 0, 0.3389], ["Ni", "2b", 0.5, 0, 0.5586], ["Ga", "2a", 0, 0, 0.6191], ["Ge", "2a", 0, 0, 0.7349], ["Ge", "2b", 0.5, 0, 0.1156], ["Ge", "2b", 0.5, 0, 0.233], ["Ge", "2b", 0.5, 0, 0.452], ["Ge", "2b", 0.5, 0, 0.8774]]}}, "notes_on_the_results": {"notes": ["The formation energy is relative to hcp Y (ferromagnetic in r²SCAN, unlike the real metal; the moments lower that metal by about 40 meV per Y atom), ferromagnetic fcc Ni, α-Ga and diamond Ge.", "No lower state came from starting with parallel or opposed spins."]}, "run_times": {"relaxation_and_ground_state": ["The learned potential PET-OMat, first guess at the structure, which DFT may not use (9 atoms): 24 s on 4 vCPUs (AMD EPYC).", "r²SCAN single point, 9 runs (9 atoms): from 15 s (243 k-points, light settings) to 39 s (243 k-points, spin-polarised, light settings) on 4 vCPUs (AMD EPYC), summing to 3.9 min.", "r²SCAN single point, 4 runs (18 atoms, spin-polarised, light settings): from 22 s (135 k-points) to 29 s (100 k-points) on 16 vCPUs (AMD EPYC), summing to 1.7 min.", "r²SCAN relaxation (9 atoms, 240 k-points, 6 steps): 15 s on 16 vCPUs (AMD EPYC).", "r²SCAN single point with band energies (9 atoms, 240 k-points, bands at 239 k-points): 17 s on 16 vCPUs (AMD EPYC).", "Together these used 53 vCPU-minutes."]}}